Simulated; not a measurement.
{"formula": "Cs2NiCo3F12", "space_group": "C2/m", "property": "refractive index and optical absorption", "method": {"name": "r²SCAN+U by independent particles, moved to HSE06's gap, without excitons, local fields, phonons or spin–orbit coupling", "program": "dft", "known_error": "We have no test on magnets, and in our tests on 54 other crystals with direct gaps over 1.2 eV, it missed the refractive index measured below the gap by 3% on average."}, "notes": ["The onsets share the error of HSE06's gap. In our tests on 44 magnetic insulators of 3d metals, HSE06 missed the measured gap, mostly an edge of absorption, by 0.7 eV on average, and was usually too wide.", "Coordinates of k are in the reciprocal axes of the conventional cell.", "The remaining notes are on the crystal's structure and ground state.", "In our tests on five chlorides and bromides, the gap in r²SCAN with a U was up to 1.5 eV too narrow. We have tested no fluoride, whose gap may be several eV too narrow.", "r²SCAN+U can choose the wrong magnetic order, or give one to a crystal that really has none.", "With a U, an order of the d orbitals can distort a crystal far more than it really does."], "caution": "Some of these results are doubtful; see the notes after them.", "values": {"refractive_index_at_long_wavelengths": 1.63, "electronic_permittivity": 2.66, "refractive_index_at_589_nm": 1.74, "refractive_index_at_589_nm_by_polarisation": {"along b": 1.67, "at 17° from a": 1.69, "at 52° from c": 1.86}, "birefringence_at_long_wavelengths": 0.096, "birefringence_at_589_nm": 0.195, "abbe_number": null, "onset_of_direct_absorption_at_1_per_μm_eV": 2.25, "onset_above_band_gap_eV": 0.78, "onset_of_direct_absorption_at_10_per_μm_eV": 3.1, "direct_absorption_at_589_nm_per_μm": 0, "efficiency_of_an_ideal_solar_cell_0.5_μm_thick_by_direct_absorption_percent": 10.3}, "structure": {"cell": {"a": 12.59, "b": 7.32, "c": 7.297, "beta": 125}, "sites": [["Cs", "4i", 0.3699, 0, 0.6245], ["Ni", "2a", 0, 0, 0], ["Co", "2c", 0, 0, 0.5], ["Co", "4e", 0.25, 0.25, 0], ["F", "4i", 0.0728, 0, 0.3219], ["F", "4i", 0.319, 0, 0.0694], ["F", "8j", 0.1266, 0.1975, 0.0642], ["F", "8j", 0.1326, 0.1972, 0.6924]], "relaxed_in": "r²SCAN+U (U = 2.4 eV on Ni and 2.3 eV on Co)", "starting_structure": "a calculated one from the Alexandria database"}, "ground_state": {"method": "r²SCAN+U", "program": "dft", "energy_above_hull_meV_per_atom": 0, "magnetic_order": "ferrimagnetic"}, "notes_on_the_results": {"notes": ["Every transition is moved up by 1.22 eV, which makes the least direct gap 2.18 eV, as in HSE06. The band gap in HSE06 is 1.47 eV, and without a phonon or the flip of a spin nothing is absorbed between the two.", "The transition across r²SCAN+U's least direct gap, at the zone-boundary point k = (1, 0, 0), is weak: its Kane energy 2|p|²/m is 0.04 eV, as a mean over polarisations. No transition at that point up to 3.0 eV higher has a mean Kane energy of 1 eV.", "Some polarisation reaches 1 per μm at 2.20 eV, and at 2.55 eV all of them do, a spread of 0.36 eV. The first polarisation lies perpendicular to the ab plane and the last at 27° from c, 60° apart.", "Up to 9 eV, the mean ε₂, smoothed by 0.1 eV, has 8 peaks, of which the lowest in energy and the most prominent are 0.55 at 2.6 eV, 0.97 at 3.2 eV, 0.86 at 5.3 eV and 0.81 at 7.9 eV.", "The mean index rises by 0.0542 from 656 to 486 nm, for an Abbe number of 13.7, which doesn't count, since the crystal absorbs at or near those wavelengths.", "Sunlight (AM1.5G) offers 29.9 mA/cm² above the band gap of 1.47 eV, of which a film 500 nm thick on a mirror, with no reflection at its front, absorbs 9.8 by direct transitions. With only the radiative loss of a perfect absorber with that gap, a film's efficiency would be 10.3%. That is as uncertain as the absorption near the edge.", "The shift exceeds the gap that it corrects, so the strength of the absorption near the edge is uncertain. Where that absorption is strong, the index is uncertain too, even at long wavelengths. In a magnet one shift for all transitions is crude, and those within an ion's own shell, which colour many such crystals, are missing.", "The remaining notes are on the crystal's structure and ground state.", "The crystal's relaxation began in space group R-3m with 18 atoms in the primitive cell, and didn't keep that symmetry."]}, "run_times": {"this_property": ["HSE06 single point with band energies (18 atoms, 3×3×3 k-mesh, bands at 7 k-points, spin-polarised): 1.8 min on 16 vCPUs (Intel Xeon).", "r²SCAN+U single point with independent-particle optics (18 atoms, 5×5×5 k-mesh, 165 bands, k·p interpolation between the k-points, spin-polarised): 94 s on 16 vCPUs (Intel Xeon).", "r²SCAN+U single point with independent-particle optics (18 atoms, 5×5×5 k-mesh, 1 k-point for the optics, 44 empty bands, spin-polarised): 2.8 min on 16 vCPUs (Intel Xeon).", "Together these used 99 vCPU-minutes."]}}